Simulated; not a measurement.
{"formula": "Sr2MnRh4As3", "space_group": "P-4m2", "property": "electric field gradients and quadrupole couplings", "method": {"name": "r²SCAN", "program": "dft", "known_error": "In our tests on 74 crystals, none a known magnet or with a U, 83 quadrupole couplings lay typically 10% from the measured ones, but small ones can be far off, and in four salts with nearly degenerate d orbitals Fe's Mössbauer splittings were mostly 1.6 to 3 times too large."}, "notes": ["The gradients are for atoms at rest. Vzz is the tensor's principal value of largest size. A coupling is the size of eQVzz/h, for the isotope's tabulated quadrupole moment Q (Stone, IAEA, INDC(NDS)-0833, 2021). A site's number counts its element's sites in the structure's order.", "The gradients are those of the magnetic state, whose order, uneven filling of the orbitals or slight distortion can give a site a gradient or an asymmetry that the structure's symmetry forbids. Where it makes a site's atoms differ, the largest is given. An NQR line leaves out the hyperfine field of that order, which would split it.", "The remaining notes are on the crystal's structure and ground state.", "r²SCAN can give a metal moments that are too large, or that the real one lacks, and can choose the wrong order."], "caution": "Some of these results are doubtful; see the notes after them.", "structure": {"cell": {"a": 4.23, "c": 10.33}, "sites": [["Sr", "2g", 0, 0.5, 0.2489], ["Mn", "1a", 0, 0, 0], ["Rh", "1c", 0.5, 0.5, 0.5], ["Rh", "1d", 0, 0, 0.5], ["Rh", "2g", 0, 0.5, 0.8715], ["As", "1b", 0.5, 0.5, 0], ["As", "2g", 0, 0.5, 0.6333]], "relaxed_in": "r²SCAN", "starting_structure": "a calculated one from the Alexandria database"}, "values": {"sites": {"Sr": {"Vzz_1e21_V_per_m2": 1.1, "asymmetry": 0.16, "isotope": "87Sr", "quadrupole_coupling_size_MHz": 8.11, "highest_NQR_line_MHz": 1.35}, "Mn": {"Vzz_1e21_V_per_m2": 2.08, "asymmetry": 0.0, "isotope": "55Mn", "quadrupole_coupling_size_MHz": 16.6, "highest_NQR_line_MHz": 4.99}, "Rh1": {"Vzz_1e21_V_per_m2": -2.39, "asymmetry": 0.0}, "Rh2": {"Vzz_1e21_V_per_m2": 0.06, "asymmetry": 0.0}, "Rh3": {"Vzz_1e21_V_per_m2": 10.5, "asymmetry": 0.54}, "As1": {"Vzz_1e21_V_per_m2": -3.99, "asymmetry": 0.0, "Vzz_axis": "along c", "isotope": "75As", "quadrupole_coupling_size_MHz": 30.0, "highest_NQR_line_MHz": 15.0}, "As2": {"Vzz_1e21_V_per_m2": -5.04, "asymmetry": 0.42, "Vzz_axis": "along c (towards a neighbouring Rh)", "isotope": "75As", "quadrupole_coupling_size_MHz": 37.9, "highest_NQR_line_MHz": 19.5}}}, "ground_state": {"method": "r²SCAN", "program": "dft", "energy_above_hull_meV_per_atom": 24, "magnetic_order": "antiferromagnetic"}, "notes_on_the_results": {"notes": ["By Löwdin's projections, As1's p orbital along the axis of Vzz holds 1.25 electrons, and the two across it 1.23 each on average; As2's p orbital along the axis of Vzz holds 1.20 electrons, and the two across it 1.17 each on average. These counts move charge from anions to cations, so they compare only between sites with like neighbours, and to about 0.03 electron. In our tests an imbalance of under 0.2 electron followed the gradient poorly.", "At Sr, Mn, Rh1, Rh2 and Rh3, a coarser mesh of k-points may change the gradient by up to a quarter, or by 0.04 × 10²¹ V/m² where it is small."]}, "run_times": {"this_property": ["r²SCAN single point with electric field gradients, 2 runs (20 atoms, spin-polarised): 64 s (243 k-points) and 2.0 min (512 k-points) on 16 vCPUs (AMD EPYC).", "r²SCAN single point (20 atoms, 243 k-points, spin-polarised): 74 s on 16 vCPUs (AMD EPYC).", "Together these used 69 vCPU-minutes."]}}